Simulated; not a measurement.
{"formula": "ZnInGaSeS3", "space_group": "P1", "property": "Pockels effect", "method": {"name": "r²SCAN perturbation theory for χ⁽²⁾, the Raman tensors, the Born charges and the vibrations at Γ, in a clamped cell at 0 K and at low optical frequency", "program": "The DFT code, with our own scripts for combining those by Veithen, Gonze and Ghosez's formula", "known_error": "In our tests on ten bulk crystals with gaps over 1.5 eV in r²SCAN, a main entry was typically 16% from the measured one and 0.6 to 1.3 times it, but three or four times off against films of AlN and GaN, and other entries were rougher."}, "notes": ["r is in Voigt's notation, with x along a, y along b and z normal to both. Symmetry gives the entries that aren't listed, and all change sign in the inverted crystal.", "Each largest value is over all polarisations of the light and directions of the field. The field's sense, which isn't given, is the one that makes r positive, and its parts' signs follow that.", "A field E changes the refractive index n by −n³rE/2.", "The electrons' and the ions' parts are given for the six largest entries only.", "The remaining notes are on the crystal's structure and ground state.", "The gap in r²SCAN is typically 20 to 30% too narrow, by our tests."], "values": {"largest_r_pm_per_V": 3.99, "largest_n3r_pm_per_V": 54.5, "largest_n3r_over_the_permittivity_along_the_field_pm_per_V": 5.94, "of_the_largest_r": {"light_polarised": "at θ = 53° from z and φ = 50° from x", "field": "at θ = 56° from z and φ = 49° from x", "electrons_part_pm_per_V": 3.18, "ions_part_pm_per_V": 0.81, "clamped_permittivity_along_the_field": 9.18, "vibrations_that_give_most": [{"frequency_cm-1": 150, "part_pm_per_V": 0.7, "kinetic_energy": "45% on Ga, 31% on S and 17% on Se"}, {"frequency_cm-1": 83, "part_pm_per_V": 0.45, "kinetic_energy": "34% on Se, 29% on In, 16% on Zn and 13% on S"}, {"frequency_cm-1": 208, "part_pm_per_V": -0.34, "kinetic_energy": "51% on Se, 24% on S and 19% on Zn"}]}, "of_the_largest_n3r": {"light_polarised": "at θ = 51° from z and φ = −47° from x", "field": "at θ = 58° from z and φ = −40° from x", "refractive_index": 2.406, "r_pm_per_V": 3.92, "electrons_part_pm_per_V": 2.86, "ions_part_pm_per_V": 1.06, "vibrations_that_give_most": [{"frequency_cm-1": 96, "part_pm_per_V": 0.81, "kinetic_energy": "36% on S, 28% on In and 26% on Ga"}, {"frequency_cm-1": 208, "part_pm_per_V": -0.76, "kinetic_energy": "51% on Se, 24% on S and 19% on Zn"}]}, "r_pm_per_V": {"r52": 3.28, "r41": 3.27, "r63": 2.95, "r43": 0.47, "r51": -0.46, "r22": 0.43, "r13": -0.39, "r32": 0.28, "r23": 0.26, "r42": 0.25, "r11": 0.24, "r12": -0.2, "r62": 0.13, "r33": 0.1, "r61": -0.06, "r53": 0.04, "r31": -0.04, "r21": 0.02}, "electrons_parts_pm_per_V": {"r52": 2.49, "r41": 2.48, "r63": 2.5, "r43": 0.26, "r51": -0.47, "r22": 0.22}, "ions_parts_pm_per_V": {"r52": 0.78, "r41": 0.8, "r63": 0.44, "r43": 0.2, "r51": 0.0, "r22": 0.21}, "refractive_indices_for_light_polarised": {"at θ = 85° from z and φ = −142° from x": 2.379, "at θ = 43° from z and φ = 123° from x": 2.396, "at θ = 48° from z and φ = −48° from x": 2.406}}, "structure": {"cell": {"a": 5.581, "b": 5.582, "c": 6.551, "alpha": 114.32, "beta": 114.32, "gamma": 90.82}, "sites": [["Zn", "1a", 0, 0, 0], ["In", "1a", 0.4949, 0.5093, 0.0043], ["Ga", "1a", 0.2546, 0.7648, 0.5099], ["Se", "1a", 0.8902, 0.3761, 0.2872], ["S", "1a", 0.1104, 0.1101, 0.7368], ["S", "1a", 0.367, 0.8976, 0.2684], ["S", "1a", 0.6203, 0.6408, 0.7368]], "relaxed_in": "r²SCAN", "starting_structure": "a calculated one from the Open Quantum Materials Database"}, "ground_state": {"method": "r²SCAN", "program": "dft", "energy_above_hull_meV_per_atom": 12, "magnetic_order": "none"}, "notes_on_the_results": {"notes": ["The electrons' response keeps r²SCAN's own gap, which is about 2.2 eV on its k-mesh, though a mesh can miss the band edges. The cell is clamped, as above its acoustic resonances, so the part that a piezoelectric strain adds is left out.", "The ratio of n³r to the clamped permittivity along the field is largest for about the same light and field as r."]}, "run_times": {"this_property": ["r²SCAN DFPT Raman tensors and χ⁽²⁾ with their ground state (7 atoms, 4×4×4 k-mesh, 294-point k-mesh for the density and further k-points of its own for the field's response): 7.9 min on 16 vCPUs (AMD EPYC).", "r²SCAN DFPT Γ-point phonons, permittivity and Born charges with their ground state (7 atoms, 100 k-points, further k-points of its own for the field's response): 52 s on 16 vCPUs (AMD EPYC).", "Together these used 2.3 vCPU-hours."]}}